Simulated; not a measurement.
{"formula": "Rb2PaF6", "space_group": "P4_2/mnm", "property": "orbital make-up of the electronic states", "method": {"name": "r²SCAN, with Löwdin's projections of the states", "program": "our DFT code", "known_error": "In our tests on 61 crystals, our DFT code and VASP agreed within 0.05 eV on a centre and 1 point on a share nine times in ten, but another choice of orbitals often changes a share by 10 to 60% of itself, and typically moves a centre by 0.1 eV, or by 0.3 for an early metal's d and 0.7 for a metal's p."}, "notes": ["Our DFT code projects the states on free atoms' orbitals, made orthogonal by Löwdin's method, and our own script averages over energy, so counts and shares are approximate.", "A shell's centre is the mean energy of the middle 80% of its filled states, over all its element's atoms, and its marks are the means around their 10% and 90% points. Its count includes its share of the bonds, so a formally empty shell has one too.", "What a shell has below the lowest energy that is counted, as in the 2s bands of N, O and F, is left out, so its count can be short.", "Energies are from the valence-band top, and states are counted down to −12 eV, or −17 for Rb 4p. A shell may have gaps between its marks, so its centre is a mean and needn't be a level. Weight in a distant band can pull a mark far out, and the centre too.", "In reality the 5f states of Pa are much changed by spin–orbit coupling and by correlation, which are left out, so their figures are only a rough guide.", "The shares of the highest filled and the lowest empty state are means over any states that are degenerate with them. Those within 0.3 eV can differ, since a flatter band nearby can outweigh that state.", "The d shell of Pa is wide enough to take in part of the neighbours' states, so its weight in the filled states can be too high.", "These states are calculated without spin–orbit coupling, which would split Rb 4p.", "The remaining notes are on the crystal's structure and ground state.", "Few compounds of Pa have been made, so a missing competing phase is likelier than usual.", "A partly filled 5f shell has several states in r²SCAN, and a calculation can end in one that is up to 0.1 eV per atom above the lowest, with another gap and another ranking of the magnetic orders.", "r²SCAN puts the filled 5f levels of protactinium too high and the empty ones too low, so the real gap may be much wider than r²SCAN's, as it was by 1.5 to 2 eV in our tests of three dioxides.", "With spin–orbit coupling a gap in r²SCAN is usually too narrow, so it needn't be nearer the real one than the gap without.", "r²SCAN can choose the wrong magnetic order, or give one to a crystal that really has none."], "caution": "Some of these results are doubtful; see the notes after them.", "values": {"filled_shells": {"Rb 4p": {"electrons_per_atom": 6.0, "centre_eV": -12.04, "lower_mark_eV": -12.2, "upper_mark_eV": -11.9}, "Pa 6d": {"electrons_per_atom": 1.1, "centre_eV": -7.12, "lower_mark_eV": -7.6, "upper_mark_eV": -6.8}, "Pa 5f": {"electrons_per_atom": 1.7, "centre_eV": -2.59, "lower_mark_eV": -6.6, "upper_mark_eV": 0.0}, "F 2p": {"electrons_per_atom": 5.5, "centre_eV": -6.44, "lower_mark_eV": -7.3, "upper_mark_eV": -5.7}}, "shares_within_0.3_eV_of_the_valence_band_top_percent": {"Pa 5f": 100}, "shares_within_0.3_eV_of_the_conduction_band_bottom_percent": {"Pa 5f": 46, "F 2p": 3, "the rest": 51}, "shares_of_the_highest_filled_state_percent": {"Pa 5f": 100}, "shares_of_the_lowest_empty_state_percent": {"Pa 6d": 1, "the rest": 99}, "other_spins_edge_below_the_valence_band_top_eV": 5.5, "other_spins_edge_above_the_conduction_band_bottom_eV": 0.05, "top_and_bottom_have_opposite_spins": false}, "structure": {"cell": {"a": 5.927, "c": 12.242}, "sites": [["Rb", "4e", 0, 0, 0.336], ["Pa", "2a", 0, 0, 0], ["F", "4f", 0.263, 0.263, 0], ["F", "8j", 0.325, 0.325, 0.3658]], "relaxed_in": "r²SCAN", "starting_structure": "a calculated one from the Open Quantum Materials Database"}, "ground_state": {"method": "r²SCAN", "program": "our DFT code", "energy_above_hull_meV_per_atom": 51, "magnetic_order": "ferromagnetic", "kind_of_order_is_decided_in_this_method": false}, "notes_on_the_results": {"notes": ["The highest energy at which Rb 4p holds most of the states is −11.90 eV, and the next band begins 4.20 eV above that.", "The rest of the states lies in shells that aren't named, such as most elements' outer s, or in no orbital, as between the atoms. At the conduction-band bottom it is so large that the named shells are a poor description. Most metals' empty p shells aren't projected on, so their neighbours' counts and shares take in part of that weight.", "The remaining notes are on the crystal's structure and ground state.", "The crystal lies 51 meV per atom above another structure of this formula, one built by analogy with a form of Rb₂ThF₆, in space group P-62m.", "The ground state's moments on protactinium are the spins alone, without the orbital moments that spin–orbit coupling brings. The real moments on protactinium, and their order, may be quite different, or they may vanish.", "The magnetic order is undecided, since the lowest states are too close to rank with confidence."]}, "run_times": {"this_property": ["Our DFT code, r²SCAN single point with density of states (18 atoms, 75 k-points, 500-point k-mesh for the density of states, spin-polarised): 43 s on 16 vCPUs (Intel Xeon)."]}}